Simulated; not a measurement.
{"formula": "KFeO2", "space_group": "Pbca", "property": "refractive index and optical absorption", "method": {"name": "r²SCAN+U by independent particles, moved to HSE06's gap, without excitons, local fields, phonons or spin–orbit coupling", "program": "dft", "known_error": "We have no test on magnets, and in our tests on 54 other crystals with direct gaps over 1.2 eV, it missed the refractive index measured below the gap by 3% on average."}, "notes": ["In a magnet one shift for all transitions is crude, and those within an ion's own shell, which colour many such crystals, are missing.", "The onsets share the error of HSE06's gap. In our tests on 44 magnetic insulators of 3d metals, HSE06 missed the measured gap, mostly an edge of absorption, by 0.7 eV on average, and was usually too wide.", "Coordinates of k are in the reciprocal axes of the conventional cell.", "The remaining notes are on the crystal's structure and ground state.", "In our tests on oxides, the gap in r²SCAN with a U missed measured ones by 0.5 eV on average, and was about as often too wide as too narrow.", "r²SCAN+U can choose the wrong magnetic order, or give one to a crystal that really has none."], "values": {"refractive_index_at_long_wavelengths": 1.83, "electronic_permittivity": 3.36, "refractive_index_at_589_nm": 1.88, "refractive_index_at_589_nm_by_polarisation": {"along a": 1.88, "along b": 1.88, "along c": 1.89}, "birefringence_at_long_wavelengths": 0.008, "birefringence_at_589_nm": 0.009, "abbe_number": 22, "onset_of_direct_absorption_at_1_per_μm_eV": 4.74, "onset_above_band_gap_eV": 0.0, "onset_of_direct_absorption_at_10_per_μm_eV": 4.76, "direct_absorption_at_589_nm_per_μm": 0, "efficiency_of_an_ideal_solar_cell_0.5_μm_thick_by_direct_absorption_percent": 0.0}, "structure": {"cell": {"a": 5.59, "b": 11.221, "c": 15.939}, "sites": [["K", "8c", 0.2037, 0.2336, 0.1831], ["K", "8c", 0.2411, 0.0141, 0.5603], ["Fe", "8c", 0.22, 0.2357, 0.4349], ["Fe", "8c", 0.265, 0.5091, 0.8104], ["O", "8c", 0.0567, 0.5219, 0.2136], ["O", "8c", 0.0689, 0.6974, 0.0127], ["O", "8c", 0.1441, 0.5922, 0.3982], ["O", "8c", 0.1734, 0.167, 0.8415]], "relaxed_in": "r²SCAN+U (U = 2.5 eV on Fe)", "starting_structure": "a measured one from the Crystallography Open Database"}, "ground_state": {"method": "r²SCAN+U", "program": "dft", "energy_above_hull_meV_per_atom": 0, "magnetic_order": "antiferromagnetic"}, "notes_on_the_results": {"notes": ["Every transition is moved up by 1.09 eV, which makes the least direct gap 4.74 eV, as in HSE06. That is also its band gap, to within 0.02 eV.", "The transition across r²SCAN+U's least direct gap, at the zone-boundary point k = (0.5, 0, 0), is allowed: its Kane energy 2|p|²/m is 1.39 eV, as a mean over polarisations (1.8 along a, 1.3 along b and 1.1 along c). Several states lie at each end, and the Kane energy is summed over those at one end.", "Up to 12 eV, the mean ε₂, smoothed by 0.1 eV, has peaks of 5.0 at 5.4 eV, 4.0 at 6.6 eV, 2.2 at 8.0 eV and 2.5 at 10.9 eV."]}, "run_times": {"this_property": ["HSE06 single point with band energies (64 atoms, 6 k-points, bands at 3 k-points, spin-polarised): 3.6 min on 32 vCPUs (Intel Xeon).", "r²SCAN+U single point with independent-particle optics (64 atoms, 48 k-points, 24-point k-mesh for the optics, 581 bands, k·p interpolation between the k-points, spin-polarised): 8.2 min on 16 vCPUs (Intel Xeon).", "r²SCAN+U single point with independent-particle optics (64 atoms, 48 k-points, 1 k-point for the optics, 195 empty bands, spin-polarised): 12 min on 16 vCPUs (Intel Xeon).", "Together these used 7.4 vCPU-hours."]}}